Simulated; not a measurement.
{"formula": "V3Sn", "space_group": "Pm-3n", "property": "vacancy", "of": {"defect": "V vacancy", "charge": 0}, "method": {"name": "r²SCAN supercell, relaxed in a fixed cell", "program": "dft", "known_error": "In 25 pure metals the vacancy's energy was 0.3 eV from the measured one on average and up to 1.1 eV off; no alloy or metallic compound was checked, and of magnetic compounds only two oxides, whose O vacancies were 0.3 and 0.9 eV too high."}, "notes": ["It is in an antiferromagnetic supercell of 64 atoms that repeats every 10.1 Å.", "In the compound the chemical potential of V is at most its element's, and wherever it is lower, the vacancy costs less by as much.", "The values leave out spin–orbit coupling.", "The remaining notes are on the crystal's structure and ground state.", "r²SCAN can give a metal moments that are too large, or that the real one lacks, and can choose the wrong order.", "r²SCAN's large moments on V made several metals' volumes over 5% too large in our tests."], "caution": "The crystal's structure or ground state is in some doubt; see the notes after the results.", "values": {"formation_energy_with_its_atom_put_in_its_element_eV": 1.87, "the_same_with_no_atom_moved_eV": 2.03, "element_as": "bcc V (space group Im-3m)", "change_of_net_moment_muB": 2.9}, "structure": {"cell": {"a": 5.027}, "sites": [["V", "6c", 0.25, 0, 0.5], ["Sn", "2a", 0, 0, 0]], "relaxed_in": "r²SCAN", "starting_structure": "a measured one from the Crystallography Open Database"}, "ground_state": {"method": "r²SCAN", "program": "dft", "energy_above_hull_meV_per_atom": 0, "magnetic_order": "antiferromagnetic"}, "notes_on_the_results": {"notes": ["Relaxing moves the nearest atoms: 2 V by 0.02 Å outwards on average; 4 Sn by 0.08 Å inwards on average.", "A learned potential (PET-OMat) gave DFT its first guess, and found no other low minimum by pushing the atoms around this vacancy.", "The remaining notes are on the crystal's structure and ground state.", "In its magnetic order, a distortion strains the crystal by up to 0.3% and shifts atoms by up to 0.04 Å, which is averaged out in the structure that is given.", "Spin–orbit coupling takes the ground state's density of states at the Fermi level from 0.18 to 0.30 per eV per atom."]}, "run_times": {"this_property": ["The learned potential PET-OMat, relaxations of a supercell with a vacancy (63 atoms, 1 defect position): 31 s on 16 vCPUs (Intel Xeon).", "r²SCAN relaxation in a fixed cell, 2 runs (3×3×3 k-mesh, spin-polarised): 21 min (64 atoms, 4 steps) and 23 min (63 atoms, 6 steps) on 16 vCPUs (AMD EPYC).", "r²SCAN single point, 2 runs (spin-polarised): 43 s (8 atoms, 1,024 k-points) and 7.7 min (63 atoms, 3×3×3 k-mesh) on 16 vCPUs (AMD EPYC).", "r²SCAN single point (8 atoms, 6×6×6 k-mesh, spin-polarised): 23 s on 4 vCPUs (AMD EPYC).", "r²SCAN single point (63 atoms, 128 k-points, spin-polarised): 23 min on 32 vCPUs (AMD EPYC).", "Together these used 27 vCPU-hours.", "Its runs, timed or not, include those on the perfect crystal, but not any shared ones behind its element's energy."]}}